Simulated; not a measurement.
{"formula": "CuMg6ZnO8", "space_group": "P4/mmm", "property": "electric field gradients and quadrupole couplings", "method": {"name": "r²SCAN+U (U = 3 eV on Cu)", "program": "dft", "known_error": "In our tests on 74 crystals, none a known magnet or with a U, 83 quadrupole couplings lay typically 10% from the measured ones, but small ones can be far off, and in four salts with nearly degenerate d orbitals Fe's Mössbauer splittings were mostly 1.6 to 3 times too large."}, "notes": ["The gradients are for atoms at rest. Vzz is the tensor's principal value of largest size. A coupling is the size of eQVzz/h, for the isotope's tabulated quadrupole moment Q (Stone, IAEA, INDC(NDS)-0833, 2021). A site's number counts its element's sites in the structure's order.", "The remaining notes are on the crystal's structure and ground state.", "In our tests on ten oxides and oxychlorides of divalent Cu, the gap in r²SCAN with a U missed measured ones by 0.4 eV on average, and was from 1.0 too narrow to 0.4 too wide.", "r²SCAN+U can choose the wrong magnetic order, or give one to a crystal that really has none."], "caution": "The crystal's structure or ground state is in some doubt; see the notes after the results.", "values": {"sites": {"Cu": {"Vzz_1e21_V_per_m2": 27.1, "asymmetry": 0.1, "Vzz_axis": "along c (towards a neighbouring O)", "isotope": "63Cu", "quadrupole_coupling_size_MHz": 144, "highest_NQR_line_MHz": 72.1}, "Mg1": {"Vzz_1e21_V_per_m2": 0.32, "asymmetry": 0.25, "isotope": "25Mg", "quadrupole_coupling_size_MHz": 1.54, "highest_NQR_line_MHz": 0.455}, "Mg2": {"Vzz_1e21_V_per_m2": -0.78, "asymmetry": 0.12, "isotope": "25Mg", "quadrupole_coupling_size_MHz": 3.78, "highest_NQR_line_MHz": 1.13}, "Mg3": {"Vzz_1e21_V_per_m2": -0.7, "asymmetry": 0.33, "isotope": "25Mg", "quadrupole_coupling_size_MHz": 3.35, "highest_NQR_line_MHz": 0.986}, "Zn": {"Vzz_1e21_V_per_m2": -1.0, "asymmetry": 0.3, "isotope": "67Zn", "quadrupole_coupling_size_MHz": 2.94, "highest_NQR_line_MHz": 0.869}, "O1": {"Vzz_1e21_V_per_m2": 0.53, "asymmetry": 0.52, "isotope": "17O", "quadrupole_coupling_size_MHz": 0.326, "highest_NQR_line_MHz": 0.093}, "O2": {"Vzz_1e21_V_per_m2": -3.94, "asymmetry": 0.13, "isotope": "17O", "quadrupole_coupling_size_MHz": 2.44, "highest_NQR_line_MHz": 0.729}, "O3": {"Vzz_1e21_V_per_m2": 4.1, "asymmetry": 0.0, "isotope": "17O", "quadrupole_coupling_size_MHz": 2.54, "highest_NQR_line_MHz": 0.761}, "O4": {"Vzz_1e21_V_per_m2": 1.43, "asymmetry": 0.04, "isotope": "17O", "quadrupole_coupling_size_MHz": 0.883, "highest_NQR_line_MHz": 0.265}}}, "structure": {"cell": {"a": 4.25, "c": 8.308}, "sites": [["Cu", "1a", 0, 0, 0], ["Mg", "1b", 0, 0, 0.5], ["Mg", "1d", 0.5, 0.5, 0.5], ["Mg", "4i", 0, 0.5, 0.2459], ["Zn", "1c", 0.5, 0.5, 0], ["O", "2e", 0, 0.5, 0.5], ["O", "2f", 0, 0.5, 0], ["O", "2g", 0, 0, 0.2457], ["O", "2h", 0.5, 0.5, 0.2529]], "relaxed_in": "r²SCAN+U (U = 3 eV on Cu)", "starting_structure": "a calculated one from the Alexandria database"}, "ground_state": {"method": "r²SCAN+U", "program": "dft", "energy_above_hull_meV_per_atom": 39, "magnetic_order": "antiferromagnetic", "kind_of_order_is_decided_in_this_method": false}, "notes_on_the_results": {"notes": ["By Löwdin's projections, Cu's d orbitals hold 9.30 electrons, and dxy + dx²−y² − (dxz + dyz)/2 − dz² is +0.66, with z along the axis of Vzz. These counts move charge from anions to cations, so they compare only between sites with like neighbours, and to about 0.03 electron. A positive imbalance makes Vzz more positive, but uneven p orbitals, which aren't counted, often outweigh it.", "The gradients are those of the magnetic state, whose order, uneven filling of the orbitals or slight distortion can give a site a gradient or an asymmetry that the structure's symmetry forbids. Where it makes a site's atoms differ, the largest is given. Vzz runs from −3.94 to −3.77 at O2. An NQR line leaves out the hyperfine field of that order, which would split it.", "The remaining notes are on the crystal's structure and ground state.", "The magnetic order is undecided, since the lowest states are too close to rank with confidence.", "The electrons with a U may settle in several states, and this is the lowest that a search found in this cell."]}, "run_times": {"this_property": ["r²SCAN+U single point with electric field gradients (32 atoms, 144 k-points, spin-polarised): 34 s on 16 vCPUs (AMD EPYC).", "r²SCAN+U single point (32 atoms, 144 k-points, spin-polarised): 44 s on 16 vCPUs (AMD EPYC).", "Together these used 21 vCPU-minutes."]}}